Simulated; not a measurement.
{"formula": "MnBi", "space_group": "P6_3/mmc", "property": "surface energy and work function", "of": {"face": "(0 0 0 1)", "termination": "half a plane of Bi, with Mn at 1.52 Å beneath it as cut"}, "method": {"name": "r²SCAN on a slab", "program": "dft", "known_error": "In our r²SCAN tests on four faces of Fe and Ni, work functions were 0.25 to 1.0 eV too low, and Fe's mean surface energy matched measurement; other magnets' are untested."}, "notes": ["The slab was started in the crystal's magnetic order, and no other was tried at the face.", "The surface stress is rough: in our test on one face of a metal, it went from 0.8 to 1.9 N/m with the mesh and the thickness.", "The moments are sizes, for each element's outermost atoms, however deep those lie. Each is within a sphere whose radius is about 0.4 of its atom's shortest bond, so a change in that bond at the face changes the value by that alone.", "The cut leaves half of one plane on each side, and a face that ends in a whole plane can have very different values.", "The cut breaks 18.7 Mn–Bi (2.91 Å) and 6.2 Mn–Mn (3.03 Å) bonds per nm², for the two new faces together.", "The slab is bare and stoichiometric. A learned potential (PET-OMat) chose its cut and starting positions, from which r²SCAN relaxed it. A reconstruction may have been missed, and no other thickness was tried.", "The values leave out spin–orbit coupling.", "The remaining notes are on the crystal's structure and ground state.", "r²SCAN can give a metal moments that are too large, or that the real one lacks, and can choose the wrong order.", "r²SCAN's large moments on Mn made several metals' volumes over 5% too large in our tests."], "structure": {"cell": {"a": 4.305, "c": 6.062}, "sites": [["Mn", "2a", 0, 0, 0], ["Bi", "2c", "1/3", "2/3", 0.25]], "relaxed_in": "r²SCAN", "starting_structure": "a measured one from the Crystallography Open Database", "slab": {"atoms": 24, "thickness_A": 18.2, "surface_cell": {"a": 4.3, "b": 7.46, "gamma": 90.0}}}, "values": {"surface_energy_J_per_m2": 0.8, "work_function_eV": 4.52, "tensile_surface_stress_averaged_over_directions_N_per_m": 0.7, "outer_atoms_move_out_from_slab_middle_A": {"Bi": 0.06}, "moment_within_spheres_of_topmost_atoms_μB": {"Mn": 4.22}, "their_moment_within_spheres_in_the_crystal_μB": {"Mn": 4.13}}, "ground_state": {"method": "r²SCAN", "program": "dft", "energy_above_hull_meV_per_atom": 0, "magnetic_order": "ferromagnetic"}, "notes_on_the_results": {"notes": ["Another cut of this face gives 0.83 J/m²."]}, "run_times": {"this_property": ["The learned potential PET-OMat, first guess at the structure, which DFT may not use (4 atoms): 9 s on 4 vCPUs (AMD EPYC).", "The learned potential PET-OMat, screening and relaxations of candidate slabs, 3 runs (at most 96 atoms): from 25 s (1 face) to 1.9 min (13 faces) on 16 vCPUs, summing to 2.7 min.", "r²SCAN relaxation in a fixed cell, 4 runs (spin-polarised, cell with vacuum): from 27 s (12 atoms, 54 k-points, 4 steps) to 3.0 min (24 atoms, 45 k-points, 4 steps) on 16 vCPUs (Intel Xeon), summing to 7.5 min.", "r²SCAN single point, 5 runs (spin-polarised): from 26 s (12 atoms, 117 k-points, cell with vacuum) to 3.1 min (24 atoms, 64 k-points, cell with vacuum) on 16 vCPUs, summing to 8.3 min.", "r²SCAN single point, 2 runs (4 atoms, spin-polarised): 84 s (2,106 k-points) and 2.4 min (2,368 k-points) on 4 vCPUs (Intel Xeon).", "Together these used 5.2 vCPU-hours.", "These runs were for 4 cuts of its faces together."]}}